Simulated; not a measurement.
{"formula": "LaGaSe2", "space_group": "Pmc2_1", "property": "refractive index and optical absorption", "method": {"name": "r²SCAN+rVV10 by independent particles, moved to HSE06's gap, without excitons, local fields, phonons or spin–orbit coupling", "program": "dft", "known_error": "In our tests on 54 crystals with direct gaps over 1.2 eV, it missed the refractive index measured below the gap by 3% on average, while Abbe numbers were about a quarter too high, and absorption near the edge was often only half the measured."}, "notes": ["r²SCAN+rVV10 misplaces the f levels of La, so the transitions from or to them are unreliable.", "Coordinates of k are in the reciprocal axes of the conventional cell."], "caution": "Some of these results are doubtful; see the notes after them.", "values": {"refractive_index_at_long_wavelengths": 3.29, "electronic_permittivity": 10.8, "refractive_index_at_589_nm": 4.21, "refractive_index_at_589_nm_by_polarisation": {"along a": 4.7, "along b": 4.0, "along c": 3.91}, "birefringence_at_long_wavelengths": 0.208, "birefringence_at_589_nm": 0.787, "abbe_number": null, "onset_of_direct_absorption_at_1_per_μm_eV": 1.63, "onset_above_band_gap_eV": 0.66, "onset_of_direct_absorption_at_10_per_μm_eV": 2.16, "direct_absorption_at_589_nm_per_μm": 8.5, "efficiency_of_an_ideal_solar_cell_0.5_μm_thick_by_direct_absorption_percent": 14.8}, "structure": {"cell": {"a": 4.231, "b": 5.85, "c": 7.971}, "sites": [["La", "2a", 0, 0.1296, 0], ["Ga", "2b", 0.5, 0.4617, 0.1688], ["Se", "2a", 0, 0.374, 0.3599], ["Se", "2b", 0.5, 0.1204, 0.7198]], "relaxed_in": "r²SCAN+rVV10", "starting_structure": "a calculated one from the Alexandria database"}, "ground_state": {"method": "r²SCAN+rVV10", "program": "dft", "energy_above_hull_meV_per_atom": 37, "magnetic_order": "none"}, "notes_on_the_results": {"notes": ["Every transition is moved up by 0.22 eV, which makes the least direct gap 1.61 eV, as in HSE06. The band gap in HSE06 is 0.97 eV, and without phonons nothing is absorbed between the two.", "The transition across r²SCAN+rVV10's least direct gap, at a point near k = (0, 0.2, 0), is allowed: its Kane energy 2|p|²/m is 1.28 eV, as a mean over polarisations (0.00 along a, 2.7 along b and 1.2 along c).", "Some polarisation reaches 1 per μm at 1.61 eV, and at 1.88 eV all of them do, a spread of 0.27 eV. By axis, it is first reached at 1.88 eV along a, 1.61 eV along b and 1.63 eV along c.", "Up to 9 eV, the mean ε₂, smoothed by 0.1 eV, has peaks of 14 at 2.7 eV and 14 at 4.6 eV.", "Light of 589 nm lies above the direct gap, so the index there is the real part of a complex one, which we haven't tested and which can change fast with the wavelength. The mean index rises by 0.3262 from 656 to 486 nm, for an Abbe number of 9.9, which doesn't count, since the crystal absorbs at or near those wavelengths.", "Sunlight (AM1.5G) offers 49.8 mA/cm² above the band gap of 0.97 eV, of which a film 500 nm thick on a mirror, with no reflection at its front, absorbs 24.3 by direct transitions. With only the radiative loss of a perfect absorber with that gap, a film's efficiency would be 14.8%. With so indirect a gap a real film also absorbs with a phonon's help, as silicon does, and could be far more efficient.", "The onsets share the error of HSE06's gap. In our tests on 27 semiconductors to which it gave under 1 eV, HSE06 missed the measured gap by 0.2 eV on average.", "The remaining notes are on the crystal's structure and ground state.", "Another structure of this formula, one from Alexandria in space group Pm, lies 9 meV per atom below the crystal.", "At its size, the gap in r²SCAN+rVV10 is typically 20 to 40% too narrow, by our tests, and can be under half the real one."]}, "run_times": {"this_property": ["HSE06 single point with band energies (8 atoms, 108 k-points, bands at 6 k-points): 37 s on 16 vCPUs (Intel Xeon).", "r²SCAN+rVV10 single point with independent-particle optics (8 atoms, 168 k-points, 84-point k-mesh for the optics, 117 bands, k·p interpolation between the k-points): 35 s on 4 vCPUs (AMD EPYC).", "r²SCAN+rVV10 single point with independent-particle optics (8 atoms, 168 k-points, 1 k-point for the optics, 37 empty bands): 23 s on 4 vCPUs (AMD EPYC).", "Together these used 14 vCPU-minutes."]}}